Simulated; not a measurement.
{"formula": "PtHg4Cl2", "space_group": "I4/mmm", "property": "relaxed structure and formation energy", "method": {"name": "r²SCAN+rVV10", "program": "our DFT code", "known_error": "On layered crystals in our tests, it missed measured formation enthalpies by 0.08 eV per atom and volumes by 1.9% on average. Its competing phases and elements may have used any of our builds. Put on one zero, their energies agreed within 0.13 meV per atom in nine of ten, but about one magnetic run in fifty ended in another state."}, "notes": ["A learned potential took the relaxation's first steps, and DFT finished it. No distortion of lower symmetry was looked for, except any that an order of spins or orbitals brings, so the crystal may be unstable against one.", "The values with spin–orbit coupling rest on a further run, with no atom moved. All the others leave it out. In our tests on six compounds, our DFT code and VASP differed by 0.01 eV per atom on average in the coupling's effect on the formation energy.", "The hull is built from a list of measured and predicted phases of these elements, in the same method. Most of those were relaxed by a learned potential and then loosely by DFT, which in a few left the potential's cell as it was.", "In our tests the cohesive energies of 22 transition metals missed by 0.4 eV per atom on average, and a compound carries its elements' errors in proportion.", "The states at the Fermi level are averaged over about 0.1 eV.", "A label such as Hg1 counts that element's sites, in the structure's order.", "The formation energy is relative to fcc Pt, solid Hg and Cl₂ molecules.", "Our list of phases has no other structure of this formula, so none was compared."], "values": {"formation_energy_eV_per_atom": -0.368, "energy_above_hull_meV_per_atom": 102, "cohesive_energy_eV_per_atom": 2.04, "band_gap_eV": 0.0, "states_at_fermi_level_per_eV_per_atom": 0.13, "unenhanced_sommerfeld_coefficient_mJ_per_K2_per_mol_of_atoms": 0.31, "density_g_per_cm3": 8.94, "volume_Å3_per_atom": 28.36, "magnetic_order": "none", "formation_energy_with_spin_orbit_eV_per_atom": -0.35, "band_gap_with_spin_orbit_eV": 0.0, "states_at_fermi_level_with_spin_orbit_per_eV_per_atom": 0.14, "dimensions_of_bonding": 2, "is_polar": false, "nearest_neighbours_Å": {"Hg–Cl": 2.46, "Pt–Hg": 2.57}, "neighbours": {"Pt": "6 Hg (2 at 2.57 and 4 at 2.60 Å) [octahedron]", "Hg1": "2 Pt at 2.60 Å (180° apart)", "Hg2": "1 Cl at 2.46 Å and 1 Pt at 2.57 Å (Cl–Hg–Pt 180°) [4 more Cl at 3.68 Å]", "Cl": "1 Hg at 2.46 Å"}, "shortest_distances_of_other_pairs_Å": {"Hg–Hg": 3.65}, "lowest_mixture_of_other_formulas": [{"formula": "HgCl", "space_group": "I4/mmm", "share_of_atoms": 0.571, "formation_energy_eV_per_atom": -0.738, "structure_is_from": "the Materials Project"}, {"formula": "PtHg4", "space_group": "Im-3m", "share_of_atoms": 0.357, "formation_energy_eV_per_atom": -0.135, "structure_is_from": "the Materials Project"}, {"formula": "Pt", "share_of_atoms": 0.071}], "energy_above_that_mixture_meV_per_atom": 102}, "structure": {"cell": {"a": 5.195, "c": 14.708}, "sites": [["Pt", "2a", 0, 0, 0], ["Hg", "4c", 0, 0.5, 0], ["Hg", "4e", 0, 0, 0.1746], ["Cl", "4e", 0, 0, 0.3418]], "relaxed_in": "r²SCAN+rVV10", "before_relaxation": {"source": "a calculated one from the Alexandria database", "space_group": "I4/mmm", "cell": {"a": 5.318, "c": 15.203}, "sites": [["Pt", "2a", 0, 0, 0], ["Hg", "4c", 0, 0.5, 0], ["Hg", "4e", 0, 0, 0.1721], ["Cl", "4e", 0, 0, 0.3353]]}}, "notes_on_the_results": {"notes": ["The strongest bonds, judged by their lengths, form layers, and the shortest contact between those is Hg–Cl at 3.49 Å.", "No lower state came from starting with parallel spins."]}, "run_times": {"relaxation_and_ground_state": ["The learned potential PET-MAD, first guess at the structure, which DFT may not use (7 atoms): 23 s on 4 vCPUs (Intel Xeon).", "Our DFT code, r²SCAN+rVV10 single point, 4 runs (7 atoms): from 5 s (200 k-points, light settings) to 14 s (200 k-points, spin-polarised, light settings) on 4 vCPUs (Intel Xeon), summing to 41 s.", "Our DFT code, r²SCAN+rVV10 relaxation, 2 runs (7 atoms): 11 s (200 k-points, 7 steps) and 13 s (512 k-points, 5 steps) on 16 vCPUs (Intel Xeon).", "Our DFT code, r²SCAN+rVV10 single point with band energies (7 atoms, 243 k-points, bands at 111 k-points): 5 s on 16 vCPUs (Intel Xeon).", "Our DFT code, r²SCAN+rVV10 single point with density of states (7 atoms, 147 k-points, 1,176-point k-mesh for the density of states): 7 s on 16 vCPUs (Intel Xeon).", "Our DFT code, r²SCAN+rVV10+SOC single point with density of states (7 atoms, 147 k-points, 1,176-point k-mesh for the density of states): 15 s on 16 vCPUs (Intel Xeon).", "Together these used 18 vCPU-minutes."]}}